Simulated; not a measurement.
{"material": "amorphous Sn₅₂In₂₆Ga₂₂ oxide", "nominal_atomic_percent": {"Ga": 7.97, "In": 9.42, "O": 63.77, "Sn": 18.84}, "how_its_cells_were_made": "The learned potential PET-MAD-S 1.6 cooled 6 melts of about 101 atoms (starting temperature 3500 to 4000 K) at 78 to 250 K/ps, with its pressure corrected to DFT's, to 45% of their starting temperature, and then to 300 K in a few ps. VASP, in r²SCAN+rVV10 without spin, then relaxed each glass's atoms and volume at 0 K. Springs kept the hot anions from pairing. So fast a quench leaves more disorder than a real glass has, and the composition may really crystallise or unmix.", "cell": "Number 1 of 6. One cell's values scatter about the glass's.", "atoms_in_the_cell": {"Ga": 8, "In": 10, "O": 65, "Sn": 19}, "structure": {"method": "A learned potential's quench, last relaxed in r²SCAN+rVV10 by our DFT code.", "cubic_cell_side_angstrom": 10.854, "positions_angstrom": {"Ga": [[8.9, 2.55, 0.62], [1.71, 5.56, 8.36], [2.8, 10.18, 7.74], [10.43, 7.07, 3.77], [5.74, 9.03, 4.27], [6.83, 5.82, 5.19], [5.71, 9.4, 9.0], [1.31, 9.58, 3.35]], "In": [[5.74, 4.15, 8.12], [3.92, 4.3, 4.71], [1.18, 9.83, 10.61], [9.36, 5.8, 7.13], [5.51, 1.01, 6.44], [3.87, 1.36, 9.89], [0.29, 6.12, 0.54], [9.19, 9.21, 1.29], [5.47, 3.85, 1.51], [3.87, 0.91, 3.68]], "O": [[0.17, 0.67, 9.99], [3.9, 2.18, 5.57], [4.61, 10.73, 8.16], [1.44, 3.73, 8.63], [3.05, 8.56, 6.7], [9.17, 5.85, 0.49], [3.3, 5.06, 2.82], [3.66, 7.29, 1.22], [1.36, 3.3, 3.42], [5.1, 10.78, 2.26], [9.75, 1.36, 8.01], [0.81, 4.15, 0.75], [3.07, 8.95, 3.12], [8.67, 1.22, 5.89], [8.16, 6.96, 5.9], [5.63, 7.34, 4.97], [7.88, 4.57, 8.39], [5.92, 10.15, 10.73], [2.28, 1.05, 8.34], [2.17, 4.3, 6.06], [0.42, 9.42, 1.73], [2.32, 2.13, 0.25], [10.16, 3.91, 6.91], [6.65, 2.19, 7.66], [5.33, 5.22, 6.31], [3.85, 4.52, 0.25], [0.9, 6.66, 2.49], [7.58, 7.93, 0.43], [10.42, 5.73, 4.96], [9.02, 7.87, 2.9], [5.76, 4.26, 3.68], [10.38, 1.78, 1.38], [5.5, 2.16, 0.13], [9.65, 2.98, 3.96], [1.42, 10.37, 6.27], [5.88, 8.22, 7.5], [0.63, 8.35, 4.64], [8.14, 0.99, 10.69], [9.6, 3.28, 9.99], [7.37, 9.55, 5.17], [5.92, 8.3, 2.55], [6.57, 5.51, 0.94], [3.97, 2.62, 2.53], [8.56, 7.23, 8.52], [7.51, 2.76, 1.84], [1.83, 0.5, 3.34], [7.53, 10.04, 8.39], [3.49, 6.02, 8.15], [10.19, 0.07, 4.15], [4.13, 2.89, 8.31], [6.68, 1.62, 4.23], [0.5, 6.59, 7.42], [1.53, 9.15, 8.65], [4.59, 8.23, 9.97], [9.85, 9.38, 6.92], [1.81, 6.41, 10.05], [3.15, 6.43, 5.0], [5.78, 5.82, 9.38], [4.81, 10.44, 5.05], [7.98, 10.67, 2.27], [9.91, 9.19, 10.23], [0.84, 2.04, 5.81], [7.88, 5.56, 3.58], [3.15, 10.36, 0.14], [7.7, 4.09, 5.75]], "Sn": [[0.94, 8.43, 6.75], [0.34, 3.95, 5.13], [0.21, 1.67, 3.18], [0.61, 2.62, 10.17], [9.2, 10.82, 9.34], [10.52, 0.46, 6.29], [4.5, 9.15, 1.06], [7.63, 3.44, 3.84], [7.67, 6.22, 10.03], [8.13, 0.25, 4.22], [2.48, 2.62, 7.14], [8.49, 2.85, 7.29], [3.94, 6.35, 10.22], [6.54, 0.75, 1.09], [2.85, 6.96, 3.09], [2.51, 3.65, 1.62], [7.87, 8.57, 7.03], [7.37, 6.87, 2.15], [4.36, 7.07, 6.57]]}}, "density": {"method": "The volume that VASP's r²SCAN+rVV10 gave after the learned potential's quench.", "known_error": "It was 4% from the measured density (root mean square) in 45 oxide glasses and dense films.", "g_per_cm3": 6.49}, "thermal_conductivity": {"method": "Calculated by the harmonic theory of Allen and Feldman, in r²SCAN+rVV10 without spin, by our plane-wave PAW DFT code. That relaxed the cell's atoms again at its volume, to 0.003 eV/Å, and found its force constants by perturbation theory, at 500 eV and Γ. They were interpolated to 4×4×4 wavevectors, with the long-ranged forces of the Born charges. A mode's diffusivity sums its couplings to the others by the heat flux, and we gave that sum's delta function a Gaussian's standard deviation of 1 meV, which is four spacings of the lower half of the modes. The modes have Bose–Einstein statistics, and the structure is frozen at every temperature. Anharmonicity, the long free paths of sound waves, any electrons' heat and a film's interfaces are left out.", "known_error": "It usually reads low, and it failed its check on films. For about 55 bulk oxide glasses at room temperature, it gave a median 0.8 of the measured value, and 0.65 to 1.1 for eight in ten. About a quarter of those were measured as diffusivities, which we multiplied by our own heat capacities. For 19 oxide and nitride films the median was 0.8 too, but that range was 0.5 to 1.6, and it predicted the changes between one laboratory's films no better than assuming none. In–Zn and In–Ga–Zn oxides read 0.45 to 0.75, and no oxide of Hf or Zr could be checked. Other temperatures are nearly unchecked, and the cold values can be much lower still, as Si₃N₄'s was at 100 K.", "at_300_k_w_per_m_k": 0.822, "along_x_y_and_z_at_300_k_w_per_m_k": [0.852, 0.84, 0.775], "by_temperature_w_per_m_k": {"100 K": 0.448, "150 K": 0.596, "200 K": 0.698, "250 K": 0.771, "300 K": 0.822, "400 K": 0.885, "500 K": 0.92, "600 K": 0.941}}, "dielectric_response": {"method": "Perturbation theory in r²SCAN+rVV10 by our DFT code, on a shifted 2×2×2 mesh, with the ions' part from the harmonic modes at Γ. One soft mode can dominate that part in a cell.", "known_error": "These weren't themselves checked against measurements. In 356 oxide cells both constants were a median 2% above those of a method in VASP, whose static constant erred by about 25% against measured oxides. That one was 1.6 to 1.8 times too high for five of nine films with much La or Zr, and only 0.4 to 0.6 of the four highest measured constants, those of Nb₂O₅, SrTa₂O₆, LaLuO₃ and a bismuth borate.", "electronic_dielectric_constant": 4.3, "static_dielectric_constant": 15.2, "mean_born_charges_e": {"Ga": 3.06, "In": 3.32, "O": -2.08, "Sn": 4.09}}, "notes_on_the_results": {"remarks": ["1 of the 6 melts showed Bragg peaks at first, and ended amorphous only when cooled again, faster."]}, "run_times": ["r²SCAN+rVV10 relaxation, perturbation theory with a field and Allen–Feldman sums in our DFT code (102 atoms): 761 s on 16 vCPUs (AMD EPYC)."]}